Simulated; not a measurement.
{"molecule": "Cu(acac)(N2)", "what": "The cross section and rate for the ionisation of (acetylacetonato)(dinitrogen)copper by electrons, with its polarisability, in the gas", "formula": "C5H7CuN2O2", "ligands": {"acac": "acetylacetonato", "N2": "dinitrogen"}, "about": "Each species is calculated as one molecule in vacuum, in its lowest form found. Molecules are chosen to fill series, and some have never been made.", "series": ["The ions of Cu(N2)X, in the gas", "The ions of Cu(acac)L (L neutral), in the gas"], "method": {"structure": "The lowest form found of the neutral, a singlet, from starts that the learned potential OrbMol-v2 proposed. It was relaxed in ωB97X-D3(BJ), in PySCF.", "cross_section": "The binary-encounter-Bethe (BEB) model of Kim and Rudd (Phys. Rev. A 50, 3954), a formula with no fitted constant, on the binding and kinetic energies of Hartree–Fock orbitals from PySCF 2.15.1. Those are in def2-TZVP. The level with the largest share (98%) of the orbital that ωB97X-D3(BJ)'s ion lacks is moved to ωB97M-V's vertical ionisation energy, as is any that lies above that, and the others keep Hartree–Fock's energies, which are often too deep. The rates depend strongly on those levels, so they're rougher than the peak. It's the total over all the ions that a collision gives, but leaves out excitation followed by autoionisation. Orbitals of like energies are listed together. Atoms beyond Ne have that basis uncontracted, and SBKJC core potentials, after Huo and Kim (Chem. Phys. Lett. 319, 576). Ionisation from those cores is left out.", "on_G₀W₀'s_levels": "The same sum, on ωB97X-D3(BJ)'s orbitals in that basis, with their binding energies from PySCF's G₀W₀ (density-fitted, by analytic continuation), and with no level moved. Each estimates a band of the photoelectron spectrum, without spin–orbit coupling, though beyond about 20 eV a real band often breaks up into satellites. Levels that DFT puts deeper than 40 eV only keep DFT's energies, and are marked so. A level's make-up is Löwdin's, in the free atoms' orbitals.", "dipole_and_polarisability": "ωB97M-V without its VV10 term, in PySCF, with all electrons in x2c-TZVPPall and diffuse functions. The polarisability is the electronic part alone, from the dipole in small static fields."}, "checks_against_measurements": ["On 1 measured peak cross section of a transition metal's compound, BEB on Hartree–Fock's levels is off by 0.30 Å² (2.0%), but that is too few to judge. BEB on G₀W₀'s levels is off by 9.7%.", "The rates, and the cross sections away from the peak, aren't checked.", "On 23 measured first photoelectron bands of transition metals' compounds (mostly closed shells), G₀W₀ is off by a mean of 0.25 eV (2.6%) and at most 0.7 eV, which passes the limit of 5% that was set beforehand. Their deeper levels aren't checked.", "On 16 measured polarisabilities (of hydrides, halides, three metallocenes and OsO4), ωB97M-V is off by a mean of 0.31 Å³ (3.6%), which passes the limit of 6% that was set beforehand, as do its trends. It had no case like this one, so this counts as unchecked."], "doubts": ["Some of these results are doubtful; see the notes after them."], "vertical_ionisation_energy_eV": {"ωB97M-V": 8.15, "PBE0-D3(BJ)": 7.84, "r²SCAN-D4": 7.7, "B2GP-PLYP-D3(BJ)": 8.3}, "Hartree–Fock_orbitals_[binding_eV,kinetic_eV,electrons]": [[8.5, 39.3, 2, "moved to the ionisation energy"], [9.9, 121.7, 2], [11.7, 132.1, 2], [12.3, 153.2, 2], [12.6, 206.6, 4], [12.8, 159.4, 2], [13.0, 189.4, 2], [13.8, 148.5, 2], [13.9, 80.9, 2], [14.5, 48.4, 2], [14.8, 50.1, 2], [14.9, 39.5, 2], [15.7, 32.8, 2], [15.8, 48.8, 2], [16.1, 32.5, 2], [17.4, 37.8, 2], [18.1, 51.2, 6], [19.1, 61.6, 2], [19.4, 55.4, 2], [21.3, 46.9, 2], [23.5, 64.9, 2], [25.5, 37.7, 2], [27.0, 39.8, 2], [28.3, 44.1, 2], [36.6, 70.0, 4], [41.4, 69.8, 2], [91.6, 137.2, 6], [140.3, 72.0, 2], [306.1, 435.9, 10], [428.1, 602.1, 4], [558.3, 794.4, 4]], "BEB_cross_section_Å²": {"10 eV": 0.36, "12 eV": 0.84, "15 eV": 1.89, "20 eV": 4.94, "30 eV": 10.5, "50 eV": 16.2, "70 eV": 18.2, "100 eV": 18.7, "200 eV": 16.3, "500 eV": 10.5, "1000 eV": 6.66}, "its_peak": {"eV": 95, "Å²": 18.7}, "BEB_rate_coefficient_for_Maxwellian_electrons_m³_per_s": {"kT = 2 eV": {"value": 4.8e-16, "with_the_methods'_highest_and_lowest_ionisation_energies": [4.4e-16, 6.1e-16]}, "kT = 3 eV": {"value": 3.2e-15, "with_the_methods'_highest_and_lowest_ionisation_energies": [3.1e-15, 3.7e-15]}, "kT = 5 eV": {"value": 2e-14, "with_the_methods'_highest_and_lowest_ionisation_energies": [1.9e-14, 2.1e-14]}, "kT = 10 eV": {"value": 1.1e-13, "with_the_methods'_highest_and_lowest_ionisation_energies": [1.1e-13, 1.1e-13]}}, "on_G₀W₀'s_levels": {"G₀W₀_levels_[binding_eV,kinetic_eV,electrons,make-up]": [[8.1, 146.6, 2, "45% O 2p, 36% Cu 3d"], [8.3, 48.5, 2, "58% C 2p, 36% O 2p"], [9.2, 223.9, 2, "76% Cu 3d"], [9.6, 230.2, 4, "84% Cu 3d"], [9.8, 235.4, 2, "89% Cu 3d"], [10.5, 148.4, 2, "48% Cu 3d, 23% C 2p"], [10.8, 106.8, 2, "50% O 2p, 25% Cu 3d"], [12.2, 70.0, 2, "51% O 2p, 25% C 2p"], [12.8, 46.3, 2, "41% C 2p, 32% O 2p"], [13.4, 40.7, 2, "54% C 2p, 31% H 1s"], [13.6, 48.0, 2, "47% C 2p, 21% H 1s"], [14.1, 32.2, 2, "54% C 2p, 35% H 1s"], [14.2, 47.6, 2, "48% C 2p, 38% O 2p"], [14.8, 31.4, 4, "59% C 2p"], [15.8, 36.4, 2, "57% C 2p"], [16.0, 54.4, 2, "41% O 2p, 37% C 2p"], [16.7, 60.5, 2, "57% N 2p, 31% N 2s"], [17.2, 54.7, 2, "41% O 2p"], [17.3, 48.7, 4, "95% N 2p"], [18.9, 47.2, 2, "41% C 2p, 27% C 2s"], [20.6, 64.6, 2, "47% N 2s, 45% N 2p"], [22.2, 38.7, 2, "44% C 2s, 30% C 2p"], [23.6, 40.9, 2, "48% C 2s, 22% H 1s"], [24.3, 45.1, 2, "53% C 2s, 22% C 2p"], [31.0, 70.6, 4, "57% O 2s"], [35.6, 71.0, 2, "68% N 2s, 28% N 2p"], [78.9, 137.1, 6, "100% Cu 3p", "DFT's"], [122.7, 71.9, 2, "99% Cu 3s", "DFT's"], [280.1, 435.5, 10, "99% C 1s", "DFT's"], [396.0, 601.3, 4, "100% N 1s", "DFT's"], [522.4, 793.8, 4, "100% O 1s", "DFT's"]], "BEB_cross_section_Å²": {"10 eV": 0.461, "12 eV": 1.28, "15 eV": 3.03, "20 eV": 7.25, "30 eV": 14.0, "50 eV": 20.4, "70 eV": 22.4, "100 eV": 22.6, "200 eV": 19.4, "500 eV": 12.4, "1000 eV": 7.8}, "its_peak": {"eV": 89, "Å²": 22.7}, "BEB_rate_coefficient_for_Maxwellian_electrons_m³_per_s": {"kT = 2 eV": 6.9e-16, "kT = 3 eV": 4.7e-15, "kT = 5 eV": 2.8e-14, "kT = 10 eV": 1.4e-13}, "agreement": "Its first level, at 8.09 eV, is 1% below ωB97M-V's vertical ionisation energy. Its peak is 21% above that on Hartree–Fock's levels, and its rate at kT = 3 eV is 47% above theirs."}, "in_ωB97M-V": {"dipole_moment_D": 0.28, "mean_polarisability_Å³": 16.4}, "atoms_in_ωB97X-D3(BJ)_Å": "Cu 0.000 0.000 0.000; C 2.090 2.494 2.683; C 1.352 1.300 2.114; O 0.968 1.430 0.910; C 1.152 0.173 2.940; C 0.491 -1.022 2.589; C 0.378 -2.120 3.625; O -0.039 -1.289 1.465; H 2.409 2.344 3.722; H 2.971 2.700 2.055; H 1.436 3.378 2.624; H 1.551 0.233 3.953; H -0.686 -2.346 3.791; H 0.849 -1.855 4.581; H 0.846 -3.034 3.228; N -0.679 -0.104 -1.736; N -1.077 -0.165 -2.753", "notes_on_the_results": {"doubts": ["In PBE0-D3(BJ) and r²SCAN-D4, Cu(acac)(N2)⁺ at the neutral's structure slid away from the electronic state that it started in."]}, "run_times": ["ωB97X-D3(BJ) relaxations of a neutral species, with its vibrations, and its single points in four functionals and with spin–orbit coupling, and its ions at that structure, its Hartree–Fock orbitals and its dipole in small fields, in PySCF (17 atoms): 1,630 s on 8 vCPUs (AMD EPYC).", "ωB97X-D3(BJ) single points of a neutral and its cation, with the neutral's Hartree–Fock orbitals and G0W0 levels, in PySCF (17 atoms): 199 s on 8 vCPUs (Intel Xeon)."]}